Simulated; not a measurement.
{"what": "Decomposition of Cu(hfac)(cod) in the gas", "formula": "CuC13H13O2F6", "abbreviations": {"cod": "1,5-cyclooctadiene, C8H12", "hfac": "hexafluoroacetylacetonate, C5HO2F6"}, "about": "The first step by which one uncharged molecule falls into two, in the gas, which competes with atomic layer deposition. Routes of several steps, chains of radicals, reactions between molecules and those on surfaces weren't searched, and any of them can be far faster. The molecule is a precursor, a co-reactant or a possible by-product of a cycle that deposits a conductor, and may never have been made. Formulas show which atoms are joined, and no multiple bonds.", "method": {"program": "The DFT code, in Gaussian basis sets, with all electrons and scalar relativity (X2C), but for the values that are marked as in plane waves.", "search": "The learned potential OrbMol-v2 searched each species' shapes, conformers and spins. It also ranked the breaking of every bond outside a ring, and the usual eliminations, in which an atom or group moves through a ring of up to six to another that then leaves. It sought the saddles of up to six with low products. DFT followed the loss of each ligand from a metal, and what the potential found likeliest of the rest. Retro-ene steps, those that break two bonds of a ring, and most within one alkyl group weren't searched.", "structures": "The lowest few forms of each low spin, and the saddles, were relaxed in PBE0-D3(BJ), which also gave the harmonic vibrations. That used x2c-TZVPPall on C and H, and the energies' basis on other atoms.", "energies": "Single points on those structures, each with a search for lower electronic states, in x2c-TZVPPall (quadruple zeta from K on) with added diffuse functions, and with no counterpoise correction. Open shells are unrestricted, and so is a singlet where that lowers it. Each species has the spin that is lowest in ωB97M-V, which is the main method, and a saddle has the molecule's. ωB97M(2) is a double hybrid, which can fail badly for a partly filled d shell.", "plane_waves": "Four functionals that are used on metals' surfaces are shown for comparison, and enter no rate. They are PAW single points on the same structures and spins, with 10 Å or more between periodic images, and cutoffs centred on 510 or 570 eV. RPBE has no dispersion, and optB88-vdW is close kin to rev-vdW-DF2, so their agreement shows little.", "thermal_terms": "An ideal gas of rigid rotors with unscaled harmonic vibrations, in one conformer. The entropy of modes under about 100 cm⁻¹ is damped by Grimme's formula. All the methods share these terms, and the spin–orbit shift.", "charges_and_bond_orders": "Intrinsic charges come from the DFT code's own form of intrinsic atomic orbitals, and bond orders are Wiberg–Mayer indices in similar orbitals.", "rates": "A channel with a saddle has transition-state theory's rate, with no tunnelling. One without is a rough ceiling, as no path was calculated: the equilibrium constant, times the rate at which its products would rejoin at every collision of hard spheres 5 Å across. That ceiling and kT/h cap every channel. A barrier to rejoining, a change of spin or the need to line up can make the real rate lower by powers of ten. Each is then slowed to 100 Pa of N2 by Lindemann and Hinshelwood's formula, with strong collisions and harmonic states. They're forward rates alone, and an error of 10 kJ/mol changes one 8-fold at 300 °C. The shared entropies' error can be tenfold too, and isn't in the spread."}, "check_against_measurements": "On 25 measured binding enthalpies of neutral ligands (mostly CO on transition metals, and amines and ethers on group 13), ωB97M-V is off by a mean of 13 kJ/mol (12%), and misses the marks that were set beforehand. On 30 measured transition metals' bond enthalpies (nearly all to F, Cl or methyl, and none of them to Zr or Hf), ωB97M-V is off by a mean of 18 kJ/mol (4.8%), and passes the marks that were set beforehand. Those had too few cases like this molecule's fastest channel to check it. Against 5 measured rates of silanes' and aluminium alkyls' eliminations at high pressure, the rates were off by a mean factor of 18.1 in ωB97M-V, 19.8 in PBE0-D3(BJ) and 86.0 in r²SCAN-D4. As free-energy barriers, in ωB97M-V, 8 differences between them of over 0.2 eV (0.68 on average) were 29% off, and 100% had the right sign. So ωB97M-V missed our pass mark (tenfold, with differences under 50% off and 85% right in sign). No transition metal's rate was checked, nor the slowing at low pressure.", "searched": {"starts_of_the_molecule": 36, "channels_ranked_by_the_learned_potential": 12, "saddles_sought": 0, "saddles_that_it_found": 0}, "doubts": ["A cyclic diene can pass its hydrogens to the metal and on to another ligand, or lose them as H2, in several steps, which the total lacks."], "channels": [{"reaction": "Cu(hfac)(cod) → Cu(hfac) + cod", "how": "a ligand leaves the metal", "products_less_the_molecule": {"enthalpy_at_298_K_kJ_per_mol": {"ωB97M-V": 173.6, "PBE0-D3(BJ)": 183.1, "r²SCAN-D4": 217.5, "ωB97M(2)": 202.7}, "agreement": "They agree on its sign, and span 44 kJ/mol, or 25% of ωB97M-V's.", "the_same_in_plane_waves": {"rev-vdW-DF2": 191.3, "r²SCAN+rVV10": 223.0, "optB88-vdW": 193.7, "RPBE": 138.2}, "PBE0-D3(BJ)_entropy_at_298_K_and_1_bar_J_per_mol_K": 185}, "ceiling_on_the_forward_rate_at_300_°C": {"log10_per_s_in_100_Pa_of_N2": {"ωB97M-V": 3.7, "PBE0-D3(BJ)": 2.9, "r²SCAN-D4": -0.3, "ωB97M(2)": 1.1}, "in_ωB97M-V": {"at_high_pressure": {"log10_per_s": 3.7, "Arrhenius_energy_kJ_per_mol": 175, "log10_of_the_prefactor_per_s": 19.6}, "log10_of_the_share_of_10_Pa_of_this_reactant_that_this_step_alone_would_split_at_equilibrium": -1.0}}}, {"reaction": "Cu(hfac)(cod) → Cu(cod) + hfac", "how": "a ligand leaves the metal", "products_less_the_molecule": {"enthalpy_at_298_K_kJ_per_mol": {"ωB97M-V": 498.5, "PBE0-D3(BJ)": 490.0, "r²SCAN-D4": 509.8, "ωB97M(2)": 517.2}, "agreement": "They agree on its sign, and span 27 kJ/mol, or 5% of ωB97M-V's.", "the_same_in_plane_waves": {"rev-vdW-DF2": 492.0, "r²SCAN+rVV10": 512.9, "optB88-vdW": 491.2, "RPBE": 429.8}, "PBE0-D3(BJ)_entropy_at_298_K_and_1_bar_J_per_mol_K": 229}, "ceiling_on_the_forward_rate_at_300_°C": {"log10_per_s_in_100_Pa_of_N2": {"ωB97M-V": -23.7, "PBE0-D3(BJ)": -23.0, "r²SCAN-D4": -24.8, "ωB97M(2)": -25.4}, "in_ωB97M-V": {"at_high_pressure": {"log10_per_s": -23.7, "Arrhenius_energy_kJ_per_mol": 498, "log10_of_the_prefactor_per_s": 21.6}, "log10_of_the_share_of_10_Pa_of_this_reactant_that_this_step_alone_would_split_at_equilibrium": -14.6}}}], "these_channels_together": {"conditions": "10 Pa of the vapour in 100 Pa of N2. In ωB97M-V at 300 °C the fastest is Cu(hfac)(cod) → Cu(hfac) + cod, which has only a ceiling. It's for single molecules, with no oligomer counted.", "fastest_of_them_at_300_°C": "the same in every method", "log10_of_the_ceiling_on_the_forward_rate_per_s": {"100 °C": {"ωB97M-V": -4.8, "PBE0-D3(BJ)": -6.2, "r²SCAN-D4": -11.0, "ωB97M(2)": -8.9}, "200 °C": {"ωB97M-V": 0.4, "PBE0-D3(BJ)": -0.7, "r²SCAN-D4": -4.5, "ωB97M(2)": -2.8}, "300 °C": {"ωB97M-V": 3.7, "PBE0-D3(BJ)": 2.9, "r²SCAN-D4": -0.3, "ωB97M(2)": 1.1}, "400 °C": {"ωB97M-V": 6.0, "PBE0-D3(BJ)": 5.3, "r²SCAN-D4": 2.7, "ωB97M(2)": 3.8}}, "spread_across_methods_in_powers_of_ten": {"100 °C": 6.1, "200 °C": 4.8, "300 °C": 4.0, "400 °C": 3.3}, "°C_at_which_the_ceiling_on_the_forward_rate_reaches_0.01_per_s": {"ωB97M-V": 150, "PBE0-D3(BJ)": 170, "r²SCAN-D4": 255, "ωB97M(2)": 220}, "°C_at_which_Cu(hfac)(cod) → Cu(hfac) + cod_alone_would_split_1%_of_10_Pa_of_its_reactant_at_equilibrium": {"ωB97M-V": 235, "PBE0-D3(BJ)": 260, "r²SCAN-D4": 360, "ωB97M(2)": 315}}, "species": [{"species": "Cu(hfac)(cod)", "spin_in_ωB97M-V": "singlet", "in_PBE0-D3(BJ)": {"ligands": [{"ligand": "cod", "count": 1, "distances_Å": {"Cu–C": [1.998, 2.015, 2.634]}, "summed_bond_order": 0.72, "intrinsic_charge_e": -0.13}, {"ligand": "hfac", "count": 1, "distances_Å": {"Cu–O": [1.963, 1.966]}, "summed_bond_order": 0.4, "intrinsic_charge_e": -0.77}], "centre's_charge_e": {"intrinsic": 0.9, "Bader": 0.75}, "dipole_moment_D": 4.75, "highest_filled_level_eV": -6.84, "orbital_gap_eV": 4.65, "zero_point_energy_kJ_per_mol": 656.2, "entropy_at_298_K_J_per_mol_K": 639, "atoms_Å": "Cu 0.000 0.000 0.000; C 0.990 -0.908 2.266; H 1.295 0.026 2.729; C 1.864 -1.481 1.436; H 2.798 -0.955 1.260; C 1.693 -2.777 0.706; H 1.115 -3.478 1.305; H 2.675 -3.235 0.572; C 1.063 -2.619 -0.683; H 1.786 -2.138 -1.349; H 0.888 -3.615 -1.108; C -0.215 -1.833 -0.764; H -0.522 -1.608 -1.784; C -1.168 -1.628 0.219; H -2.131 -1.258 -0.125; C -1.161 -2.195 1.621; H -0.803 -3.224 1.595; H -2.195 -2.252 1.965; C -0.380 -1.378 2.659; H -0.318 -1.953 3.590; H -0.964 -0.486 2.902; O -0.625 1.558 1.022; C -0.059 2.669 0.963; C 1.028 3.055 0.179; H 1.387 4.067 0.257; C 1.661 2.186 -0.710; O 1.406 0.989 -0.948; C 2.850 2.725 -1.526; F 3.110 4.012 -1.290; F 2.612 2.591 -2.832; F 3.953 2.030 -1.237; C -0.678 3.712 1.909; F -0.086 4.906 1.837; F -1.971 3.882 1.629; F -0.585 3.290 3.173"}}, {"species": "Cu(hfac)", "spin_in_ωB97M-V": "singlet", "spins_relaxed_in_DFT": ["singlet"], "in_PBE0-D3(BJ)": {"ligands": [{"ligand": "hfac", "count": 1, "distances_Å": {"Cu–O": [1.896, 1.896]}, "summed_bond_order": 0.56, "intrinsic_charge_e": -0.76}], "centre's_charge_e": {"intrinsic": 0.76, "Bader": 0.74}, "atoms_Å": "Cu 0.000 0.000 0.000; O -0.658 1.541 0.889; C -0.979 1.276 2.076; C -0.916 0.069 2.781; H -1.253 0.095 3.804; C -0.467 -1.168 2.306; O -0.023 -1.490 1.173; C -0.496 -2.361 3.281; F -1.267 -3.330 2.788; F 0.735 -2.849 3.436; F -0.962 -2.041 4.488; C -1.518 2.512 2.823; F -0.590 3.469 2.844; F -2.591 2.990 2.193; F -1.866 2.254 4.084"}}, {"species": "cod", "spin_in_ωB97M-V": "singlet", "in_PBE0-D3(BJ)": {"bond_lengths_Å": {"C–H": [1.09, 1.1], "C–C": [1.33, 1.5, 1.53]}, "atoms_Å": "C 0.000 0.000 0.000; H 0.542 -0.604 -0.724; C 0.739 0.800 0.763; H 1.810 0.787 0.573; C 0.301 1.754 1.836; H -0.476 1.320 2.462; H 1.148 1.934 2.502; C -0.153 3.109 1.292; H 0.690 3.571 0.765; H -0.362 3.780 2.135; C -1.325 3.129 0.363; H -1.431 4.064 -0.181; C -2.238 2.197 0.105; H -2.987 2.454 -0.639; C -2.364 0.813 0.674; H -3.401 0.489 0.560; H -2.170 0.803 1.745; C -1.480 -0.214 -0.034; H -1.699 -1.211 0.370; H -1.780 -0.263 -1.087"}}, {"species": "Cu(cod)", "spin_in_ωB97M-V": "doublet", "spins_relaxed_in_DFT": ["doublet"], "in_PBE0-D3(BJ)": {"ligands": [{"ligand": "cod", "count": 1, "distances_Å": {"Cu–C": [2.223, 2.414, 2.492, 2.677]}, "summed_bond_order": 0.49, "intrinsic_charge_e": -0.06}], "centre's_charge_e": {"intrinsic": 0.06, "Bader": -0.04}, "atoms_Å": "Cu 0.000 0.000 0.000; C 1.881 0.811 0.863; H 2.252 -0.177 1.125; C 0.997 1.367 1.723; H 0.679 0.746 2.555; C 0.408 2.744 1.668; H 1.161 3.476 1.385; H 0.084 3.022 2.673; C -0.815 2.846 0.742; H -1.645 2.305 1.206; H -1.138 3.893 0.694; C -0.657 2.314 -0.650; H -1.587 2.008 -1.122; C 0.449 2.235 -1.404; H 0.327 1.820 -2.400; C 1.848 2.593 -1.013; H 1.866 3.490 -0.397; H 2.414 2.837 -1.915; C 2.578 1.441 -0.306; H 2.771 0.649 -1.037; H 3.566 1.789 0.018"}}, {"species": "hfac", "spin_in_ωB97M-V": "doublet", "in_PBE0-D3(BJ)": {"bond_lengths_Å": {"C–O": [1.21], "C–C": [1.45, 1.55], "C–H": [1.08], "C–F": [1.32, 1.33, 1.34]}, "atoms_Å": "O 0.000 0.000 0.000; C 0.477 -0.516 -0.986; C -0.218 -1.626 -1.615; H -1.144 -1.882 -1.111; C 0.162 -2.397 -2.779; O 1.160 -2.242 -3.441; C -0.850 -3.508 -3.155; F -0.460 -4.177 -4.219; F -0.988 -4.362 -2.133; F -2.050 -2.968 -3.398; C 1.816 0.031 -1.541; F 2.754 -0.915 -1.517; F 2.228 1.045 -0.800; F 1.662 0.462 -2.792"}}], "relaxed_again_in_plane_waves": {"method": "From the same search, relaxed in rev-vdW-DF2 with the spin held, and with vibrations by finite differences. Its entropy is harmonic, at 1 bar, with softer modes raised to 50 cm⁻¹.", "species": [{"species": "Cu(hfac)(cod)", "in_rev-vdW-DF2": {"spin": "singlet", "entropy_at_298_K_J_per_mol_K": 659, "wavenumbers_cm⁻¹_(imaginary_as_negative)": "15 18 26 27 39 83 93 102 109 125 134 165 175 183 208 243 250 258 268 299 309 316 337 373 386 436 468 472 489 497 504 531 566 568 648 653 664 708 714 720 735 753 786 795 803 816 838 865 891 929 954 968 973 988 996 1063 1067 1074 1084 1085 1116 1128 1136 1146 1174 1181 1210 1218 1226 1254 1285 1296 1307 1333 1341 1366 1387 1417 1422 1438 1471 1475 1494 1527 1595 1640 2904 2915 2949 2958 2963 2964 2992 3008 3016 3031 3034 3054 3160"}}]}, "run_times": ["search over shapes, conformers and spins, with the learned potential OrbMol-v2 (35 atoms): 165 s on 16 vCPUs (AMD EPYC).", "rev-vdW-DF2 relaxations and vibrations in plane waves, in the DFT code (35 atoms): 2,888 s on 16 vCPUs (AMD EPYC).", "single points in four functionals in plane waves, in the DFT code, 2 runs (35 atoms): 173 to 175 s each on 16 vCPUs (AMD EPYC).", "PBE0-D3(BJ) relaxations and vibrations, in the DFT code (35 atoms): 940 s on 16 vCPUs (AMD EPYC).", "single points in four functionals, with PBE0's charges and bond orders, in the DFT code (35 atoms): 267 s on 16 vCPUs (AMD EPYC).", "survey of the ways to fall apart, with the learned potential OrbMol-v2 (35 atoms): 198 s on 16 vCPUs (AMD EPYC).", "search over shapes, conformers and spins, with the learned potential OrbMol-v2, 4 runs (14 to 21 atoms): 32 to 55 s each on 4 vCPUs (AMD EPYC).", "PBE0-D3(BJ) relaxations and vibrations, in the DFT code, 4 runs (14 to 21 atoms): 38 to 413 s each on 8 vCPUs (AMD EPYC).", "single points in four functionals, with PBE0's charges and bond orders, in the DFT code, 4 runs (14 to 21 atoms): 72 to 396 s each on 8 vCPUs (AMD EPYC).", "single points in four functionals in plane waves, in the DFT code, 4 runs (14 to 21 atoms): 93 to 229 s each on 8 vCPUs (AMD EPYC)."]}